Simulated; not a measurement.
{"case": "Li as an interstitial at the interface of Si₀.₅Ge₀.₅ on Si(111)", "method": "The results below are calculated by density functional theory, and not measured. Each follows the name of its functional. The learned potential PET-MAD relaxed 205 starting structures. From its lowest, the roomiest holes and displacements of the best, r²SCAN in our DFT code (PAW, 500 eV, Gaussian smearing of 0.1 eV) relaxed 32 to 0.02 eV/Å on a shifted 3×3 k-mesh, and gave the listed sites' values on 9×9. The cell keeps the clean superlattice's size. HSE06, also in our DFT code, ran on the whole cell at r²SCAN's structures. Its value is its difference from r²SCAN on 3×3, added to r²SCAN's. Taking that on 2×2 instead moves the energies and shifts that are given by up to 0.01 eV. For 3 of HSE06's sites our DFT code warned that a state with a gap or unpaired electrons might lie lower, which wasn't pursued. Band edges are the bulk crystal's in the same functional, placed in the cell by the potential at its atoms. For the lower density, only each region's lowest site, and any undistorted rival of a distorted one, were relaxed again by r²SCAN in a wider cell, with spin where they had it and values on 4×4. The meshes leave a change of under about 0.03 eV between the densities unresolved. A site has spin only where a moment is given. Nothing has spin–orbit coupling.", "check_against_measurements": "Eight partition energies, of B, P and As between Si or Ge and SiGe and of Be and Zn at junctions on GaAs and InP, were compared with values worked out from measured concentrations, after scaling to the measured alloy where that differed. r²SCAN had the preferred side right in all eight and missed them by 0.05 eV (root mean square), and HSE06 by 0.07 eV, against 0.12 eV for guessing no preference. Arsenic was tested only against Ge, and the values on Si are means over two ordered alloys, of which that with 25% Ge gave P no preference. No measurement tested the segregation energies to the interface itself, the shifts, the offsets, any interstitial, any other dopant or host, or any other sort of junction.", "numerical_checks": "In 13 cases at such junctions, r²SCAN single points in VASP came within 0.02 eV of our DFT code's for one segregation energy each and any shift, and a finer k-mesh moved those by up to 0.02 eV. A longer search found no lower site for that energy. In eight more, with Li, Na, Cu, Br, Tl, Pb, Sc and Cd, r²SCAN in VASP came within 0.03 eV.", "limits": "This is one ordered interface at 0 K, with one dopant atom in each cell. It has no steps, dislocations, vacancies, clusters or second phases, which can dominate a real sample, and nothing tests whether so much of the dopant would dissolve.", "interface": "Calculated figures here are r²SCAN's, unless another method is named. The cell is a coherent (111) superlattice of 28 Å of Si and 29 Å of Si₀.₅Ge₀.₅, in the diamond structure, at r²SCAN's lattice constant of Si (a = 5.444 Å). The Si₀.₅Ge₀.₅ is compressed by 1.9% in the plane. The Si₀.₅Ge₀.₅ is an ordered stand-in for the random alloy, in which every atom has two Ge and two Si neighbours. The interfaces lie between bilayers. The atoms and the period were relaxed in r²SCAN from the ideal lattice's sites. No intermixed or stepped interface was tried, and there are no dislocations.", "definitions": "The segregation energy is that of the cell with Li on the lowest site found at the interface, less that with it on the lowest found in one side's interior, both as an interstitial. It is negative where the dopant prefers the interface, which reaches from about 3.1 Å under the boundary to 3.2 Å over it. The boundary is the height at which Si, below, meets Si₀.₅Ge₀.₅. The energies in sites count from that lowest site at the interface. Every cell is neutral and has one dopant, so in an interior too the dopants form a sheet. Its carriers can pass to the other side, 1 to 2 nm away, so that reference isn't a bulk crystal's at a set Fermi level. The shift is the rise that the dopant gives to the bands of Si₀.₅Ge₀.₅ against those of Si, from the electrostatic potential at each side's deep atoms, followed along its slope to the boundary. Only one of the cell's two interfaces is doped. An offset is the edge of Si₀.₅Ge₀.₅ less that of Si. Li was also tried in place of Ge or Si, with DFT only where the potential put that near the lowest. Sites that replace different atoms are compared at the chemical potentials that the crystals Si and SiGe set.", "warnings": ["The alloy is one ordered arrangement. In r²SCAN two such alloys on Si departed from a steady trend with Ge by about 0.1 eV in the conduction offset and 0.06 eV in donors' energies, so smaller values needn't have a random alloy's sign."], "dopant_density_in_1e14_per_cm2": 1.95, "segregation_energy_eV": {"from the interior of Si": {"r2SCAN": -0.03, "HSE06": -0.03}, "from the interior of Si₀.₅Ge₀.₅": {"r2SCAN": 0.01, "HSE06": 0.01}}, "band_offset_shift_eV": {"r2SCAN": null, "HSE06": null}, "lowest_site_at_the_interface": {"relaxed_in": "r2SCAN", "place": "the interface", "sort": "as an interstitial", "height_over_the_boundary_A": 0.4, "neighbours": "4 Ge at 2.44 to 2.80 Å and 6 Si at 2.45 to 2.79 Å"}, "partition_energy_eV": {"inside Si₀.₅Ge₀.₅ less inside Si": {"r2SCAN": -0.03, "HSE06": -0.04}}, "band_offsets_eV": {"r2SCAN": {"clean": {"valence": 0.41, "conduction": 0.07}}, "HSE06": {"clean": {"valence": 0.45, "conduction": 0.04}}}, "at_a_lower_density_in_r2SCAN": {"dopant_density_in_1e14_per_cm2": 0.65, "segregation_energy_eV": {"from the interior of Si": -0.04, "from the interior of Si₀.₅Ge₀.₅": 0.02}, "band_offset_shift_eV": null, "neighbours_at_the_interface": "4 Ge at 2.45 to 2.78 Å and 6 Si at 2.46 to 2.78 Å"}, "sites": [{"relaxed_in": "r2SCAN", "place": "the interior of Si", "sort": "as an interstitial", "height_over_the_boundary_A": -15.4, "neighbours": "10 Si at 2.43 to 2.76 Å", "counts_as_the_interface": false, "energy_eV": {"r2SCAN": 0.03, "HSE06": 0.03}}, {"relaxed_in": "r2SCAN", "place": "the interior of Si", "sort": "as an interstitial", "height_over_the_boundary_A": -12.2, "neighbours": "10 Si at 2.43 to 2.76 Å", "counts_as_the_interface": false, "energy_eV": {"r2SCAN": 0.03}}, {"relaxed_in": "r2SCAN", "place": "the interface", "sort": "as an interstitial", "height_over_the_boundary_A": -0.3, "neighbours": "8 Si at 2.44 to 2.80 Å and 2 Ge at 2.69 to 2.70 Å", "counts_as_the_interface": true, "energy_eV": {"r2SCAN": 0.03}, "band_offset_shift_eV": {"r2SCAN": null}}, {"relaxed_in": "r2SCAN", "place": "the interface", "sort": "as an interstitial", "height_over_the_boundary_A": -0.3, "neighbours": "7 Si at 2.45 to 2.81 Å and 3 Ge at 2.46 to 2.72 Å", "counts_as_the_interface": true, "energy_eV": {"r2SCAN": 0.0, "HSE06": 0.0}, "band_offset_shift_eV": {"r2SCAN": null, "HSE06": null}}, {"relaxed_in": "r2SCAN", "place": "the interface", "sort": "as an interstitial", "height_over_the_boundary_A": 0.4, "neighbours": "3 Ge at 2.43 to 2.78 Å and 7 Si at 2.44 to 2.79 Å", "counts_as_the_interface": true, "energy_eV": {"r2SCAN": 0.03}, "band_offset_shift_eV": {"r2SCAN": null}}, {"relaxed_in": "r2SCAN", "place": "the interface", "sort": "as an interstitial", "height_over_the_boundary_A": 0.4, "neighbours": "4 Ge at 2.44 to 2.80 Å and 6 Si at 2.45 to 2.79 Å", "counts_as_the_interface": true, "energy_eV": {"r2SCAN": 0.0, "HSE06": 0.0}, "band_offset_shift_eV": {"r2SCAN": null, "HSE06": null}}, {"relaxed_in": "r2SCAN", "place": "the interior of Si₀.₅Ge₀.₅", "sort": "as an interstitial", "height_over_the_boundary_A": 13.2, "neighbours": "6 Ge at 2.46 to 2.83 Å and 4 Si at 2.46 to 2.81 Å", "counts_as_the_interface": false, "energy_eV": {"r2SCAN": -0.01}}, {"relaxed_in": "r2SCAN", "place": "the interior of Si₀.₅Ge₀.₅", "sort": "as an interstitial", "height_over_the_boundary_A": 15.8, "neighbours": "6 Ge at 2.46 to 2.83 Å and 4 Si at 2.47 to 2.82 Å", "counts_as_the_interface": false, "energy_eV": {"r2SCAN": -0.01, "HSE06": -0.01}}], "change_in_an_electrons_potential_energy": {"about": "In r²SCAN, with the dopant on that lowest site: the median over the other atoms in slices of 4 Å, against the deep atoms of Si.", "height_over_the_boundary_A": [-27, -22, -17, -14, -10, -6, -2, 2, 6, 10, 15, 18, 22, 26], "eV": [0.01, 0.02, 0.03, 0.02, -0.01, -0.16, -0.38, -0.54, -0.3, -0.13, -0.08, -0.05, -0.03, 0.0]}, "why_null": ["For r²SCAN's shift, HSE06's shift, the lower density's shift and a shift in sites: the doped cell has a partly filled band or bent bands, so that the shift depends on where it's read."], "structures": {"about": "Cartesian positions in Å, both relaxed in r²SCAN. The doped one has the lowest site at the interface, and began from PET-MAD's relaxed structure. Atoms count from 1.", "cell": [[7.6995, 0.0, 0.0], [-3.8497, 6.668, 0.0], [0.0, 0.0, 57.3353]], "boundary_z": 27.82, "clean": ["Si 3.849 0.006 0.681", "Si -1.934 3.334 0.719", "Si 1.935 3.334 0.684", "Si 0.000 -0.005 0.722", "Si 0.005 2.226 1.476", "Si -1.918 5.559 1.490", "Si 1.918 5.554 1.479", "Si 3.846 2.219 1.494", "Si 0.002 2.225 3.837", "Si -1.921 5.558 3.847", "Si 1.920 5.555 3.838", "Si 3.847 2.220 3.849", "Si 1.923 1.111 4.634", "Si 5.777 1.110 4.624", "Si 3.849 4.446 4.624", "Si 0.001 4.444 4.634", "Si 1.923 1.111 6.990", "Si 5.776 1.111 6.983", "Si 3.849 4.446 6.983", "Si 0.000 4.444 6.989", "Si 3.850 0.000 7.771", "Si -1.926 3.333 7.771", "Si 1.926 3.334 7.774", "Si -0.001 -0.001 7.773", "Si 3.849 0.000 10.129", "Si -1.926 3.333 10.129", "Si 1.925 3.334 10.131", "Si -0.001 -0.001 10.130", "Si -0.001 2.222 10.915", "Si -1.925 5.556 10.915", "Si 1.924 5.556 10.916", "Si 3.849 2.222 10.916", "Si -0.001 2.222 13.273", "Si -1.926 5.556 13.273", "Si 1.924 5.556 13.273", "Si 3.849 2.222 13.273", "Si 1.924 1.111 14.059", "Si 5.774 1.111 14.059", "Si 3.849 4.445 14.059", "Si -0.001 4.445 14.059", "Si 1.924 1.111 16.417", "Si 5.773 1.111 16.415", "Si 3.848 4.445 16.417", "Si -0.001 4.445 16.416", "Si 3.849 -0.001 17.203", "Si -1.925 3.333 17.201", "Si 1.923 3.334 17.203", "Si -0.002 0.000 17.202", "Si 3.849 -0.001 19.561", "Si -1.926 3.333 19.558", "Si 1.922 3.334 19.561", "Si -0.003 0.000 19.558", "Si -0.002 2.221 20.348", "Si -1.928 5.556 20.342", "Si 1.925 5.556 20.349", "Si 3.849 2.223 20.343", "Si -0.003 2.221 22.707", "Si -1.929 5.556 22.698", "Si 1.925 5.557 22.708", "Si 3.849 2.224 22.698", "Si 1.928 1.109 23.485", "Si 5.769 1.112 23.493", "Si 3.851 4.442 23.494", "Si -0.004 4.447 23.483", "Si 1.929 1.109 25.842", "Si 5.766 1.114 25.853", "Si 3.852 4.442 25.856", "Si -0.006 4.449 25.838", "Si 3.848 -0.005 26.650", "Si -1.917 3.334 26.647", "Si 1.914 3.334 26.613", "Si -0.001 0.005 26.610", "Si 3.831 -0.016 29.013", "Si -1.897 3.345 29.009", "Ge 1.891 3.325 29.007", "Ge 0.019 0.018 29.002", "Si -0.025 2.229 29.863", "Si -1.913 5.544 29.814", "Ge 1.910 5.573 29.867", "Ge 3.872 2.216 29.812", "Si -0.023 2.210 32.226", "Ge -1.953 5.546 32.211", "Si 1.948 5.569 32.261", "Ge 3.871 2.238 32.247", "Ge 1.904 1.124 33.081", "Si 5.791 1.102 33.052", "Si 3.832 4.455 33.085", "Ge 0.017 4.436 33.043", "Si 1.944 1.122 35.480", "Ge 5.750 1.103 35.447", "Si 3.831 4.435 35.451", "Ge 0.018 4.459 35.477", "Si 3.830 0.011 36.308", "Ge -1.947 3.348 36.316", "Si 1.943 3.324 36.272", "Ge 0.019 -0.010 36.275", "Si 3.829 -0.010 38.675", "Si -1.906 3.345 38.712", "Ge 1.901 3.325 38.669", "Ge 0.019 0.013 38.708", "Si -0.018 2.234 39.535", "Si -1.905 5.547 39.502", "Ge 1.901 5.570 39.541", "Ge 3.868 2.212 39.504", "Si -0.020 2.213 41.903", "Ge -1.947 5.548 41.898", "Si 1.943 5.567 41.938", "Ge 3.868 2.235 41.936", "Ge 1.901 1.125 42.769", "Si 5.795 1.101 42.729", "Si 3.832 4.457 42.762", "Ge 0.018 4.434 42.732", "Si 1.943 1.122 45.165", "Ge 5.753 1.102 45.126", "Si 3.831 4.436 45.129", "Ge 0.019 4.457 45.165", "Si 3.831 0.012 45.989", "Ge -1.949 3.347 45.998", "Si 1.946 3.323 45.955", "Ge 0.019 -0.012 45.961", "Si 3.830 -0.009 48.356", "Si -1.907 3.344 48.395", "Ge 1.905 3.324 48.351", "Ge 0.020 0.011 48.393", "Si -0.016 2.235 49.214", "Si -1.903 5.546 49.187", "Ge 1.900 5.569 49.220", "Ge 3.868 2.210 49.191", "Si -0.018 2.214 51.580", "Ge -1.943 5.547 51.586", "Si 1.942 5.566 51.615", "Ge 3.868 2.233 51.625", "Ge 1.897 1.125 52.456", "Si 5.800 1.098 52.406", "Si 3.830 4.459 52.439", "Ge 0.023 4.431 52.422", "Si 1.938 1.123 54.853", "Ge 5.762 1.098 54.800", "Si 3.825 4.440 54.803", "Ge 0.024 4.452 54.857", "Si 3.834 0.016 55.653", "Ge -1.958 3.345 55.661", "Si 1.955 3.322 55.658", "Ge 0.020 -0.018 55.666"], "doped": ["Si 3.846 0.010 0.690", "Si -1.937 3.339 0.728", "Si 1.932 3.338 0.693", "Si -0.003 -0.001 0.731", "Si 0.001 2.230 1.483", "Si -1.922 5.563 1.497", "Si 1.915 5.558 1.486", "Si 3.843 2.223 1.501", "Si -0.002 2.227 3.842", "Si -1.925 5.560 3.852", "Si 1.916 5.557 3.843", "Si 3.843 2.222 3.854", "Si 1.918 1.113 4.636", "Si 5.773 1.112 4.627", "Si 3.845 4.448 4.627", "Si -0.003 4.445 4.636", "Si 1.918 1.111 6.990", "Si 5.770 1.110 6.984", "Si 3.843 4.446 6.984", "Si -0.005 4.444 6.990", "Si 3.845 -0.001 7.770", "Si -1.932 3.332 7.769", "Si 1.920 3.333 7.772", "Si -0.006 -0.002 7.772", "Si 3.843 -0.003 10.126", "Si -1.933 3.331 10.125", "Si 1.919 3.331 10.127", "Si -0.007 -0.004 10.127", "Si -0.007 2.219 10.908", "Si -1.931 5.553 10.909", "Si 1.918 5.553 10.911", "Si 3.843 2.219 10.910", "Si -0.008 2.216 13.264", "Si -1.932 5.550 13.265", "Si 1.917 5.550 13.265", "Si 3.842 2.216 13.266", "Si 1.917 1.104 14.048", "Si 5.768 1.104 14.047", "Si 3.842 4.438 14.049", "Si -0.007 4.438 14.048", "Si 1.916 1.102 16.404", "Si 5.767 1.102 16.402", "Si 3.841 4.435 16.405", "Si -0.008 4.435 16.403", "Si 3.842 -0.011 17.183", "Si -1.932 3.323 17.186", "Si 1.917 3.324 17.188", "Si -0.008 -0.010 17.187", "Si 3.843 -0.013 19.537", "Si -1.930 3.320 19.541", "Si 1.916 3.322 19.545", "Si -0.008 -0.011 19.542", "Si -0.007 2.209 20.330", "Si -1.931 5.544 20.317", "Si 1.917 5.545 20.325", "Si 3.845 2.208 20.318", "Si -0.005 2.208 22.687", "Si -1.921 5.548 22.671", "Si 1.911 5.551 22.682", "Si 3.847 2.198 22.672", "Si 1.924 1.097 23.463", "Si 5.773 1.100 23.473", "Si 3.848 4.429 23.416", "Si -0.004 4.429 23.463", "Si 1.943 1.090 25.818", "Si 5.761 1.096 25.832", "Si 3.852 4.428 25.759", "Si -0.003 4.447 25.818", "Si 3.853 -0.019 26.639", "Si -1.901 3.315 26.630", "Si 1.908 3.308 26.588", "Si 0.008 0.005 26.584", "Si 3.841 -0.028 28.990", "Si -1.840 3.315 29.026", "Ge 1.842 3.280 29.026", "Ge 0.036 0.075 29.022", "Si -0.026 2.224 29.964", "Si -1.883 5.540 29.840", "Ge 1.908 5.571 29.896", "Ge 3.888 2.186 29.844", "Si -0.011 2.208 32.307", "Ge -1.943 5.541 32.239", "Si 1.968 5.569 32.290", "Ge 3.885 2.243 32.284", "Ge 1.926 1.117 33.122", "Si 5.797 1.094 33.093", "Si 3.844 4.457 33.122", "Ge 0.035 4.445 33.083", "Si 1.960 1.125 35.518", "Ge 5.757 1.104 35.486", "Si 3.842 4.438 35.482", "Ge 0.029 4.466 35.520", "Si 3.840 0.015 36.351", "Ge -1.937 3.352 36.349", "Si 1.956 3.327 36.303", "Ge 0.032 -0.008 36.308", "Si 3.838 -0.004 38.712", "Si -1.896 3.353 38.744", "Ge 1.910 3.331 38.700", "Ge 0.028 0.019 38.742", "Si -0.010 2.241 39.565", "Si -1.897 5.553 39.533", "Ge 1.911 5.576 39.572", "Ge 3.878 2.219 39.535", "Si -0.013 2.221 41.930", "Ge -1.941 5.555 41.927", "Si 1.951 5.575 41.967", "Ge 3.875 2.243 41.966", "Ge 1.908 1.132 42.795", "Si 5.802 1.109 42.755", "Si 3.838 4.465 42.790", "Ge 0.026 4.442 42.759", "Si 1.948 1.130 45.190", "Ge 5.757 1.110 45.151", "Si 3.835 4.444 45.155", "Ge 0.023 4.465 45.190", "Si 3.836 0.020 46.012", "Ge -1.945 3.355 46.021", "Si 1.950 3.331 45.978", "Ge 0.024 -0.003 45.984", "Si 3.832 -0.001 48.377", "Si -1.904 3.352 48.416", "Ge 1.907 3.332 48.372", "Ge 0.022 0.019 48.415", "Si -0.014 2.243 49.233", "Si -1.901 5.554 49.206", "Ge 1.902 5.577 49.239", "Ge 3.871 2.218 49.210", "Si -0.018 2.222 51.597", "Ge -1.943 5.554 51.603", "Si 1.942 5.573 51.632", "Ge 3.869 2.240 51.643", "Ge 1.897 1.132 52.471", "Si 5.800 1.105 52.421", "Si 3.830 4.466 52.454", "Ge 0.023 4.438 52.437", "Si 1.936 1.129 54.866", "Ge 5.760 1.104 54.813", "Si 3.824 4.447 54.815", "Ge 0.022 4.458 54.870", "Si 3.832 0.022 55.664", "Ge -1.960 3.351 55.672", "Si 1.954 3.328 55.669", "Ge 0.018 -0.011 55.677", "Li 3.834 4.438 28.212"]}, "run_times": ["r²SCAN relaxation in our DFT code, 33 runs (144 to 145 atoms): 94 to 465 s each on 16 vCPUs (AMD EPYC, Intel Xeon).", "search of the dopant's sites with the learned potential PET-MAD (144 atoms): 377 s on 16 vCPUs (Intel Xeon).", "r²SCAN single point in our DFT code, 9 runs (144 to 145 atoms): 152 to 249 s each on 32 vCPUs (AMD EPYC, Intel Xeon).", "r²SCAN single point in our DFT code, 14 runs (144 to 145 atoms): 30 to 155 s each on 16 vCPUs (AMD EPYC, Intel Xeon).", "HSE06 single point in our DFT code, 5 runs (144 to 145 atoms): 124 to 147 s each on 32 vCPUs (AMD EPYC).", "HSE06 single point in our DFT code, 5 runs (144 to 145 atoms): 98 to 126 s each on 16 vCPUs (AMD EPYC).", "r²SCAN relaxation in our DFT code, 4 runs (432 to 433 atoms): 217 to 361 s each on 32 vCPUs (AMD EPYC, Intel Xeon).", "r²SCAN single point in our DFT code, 4 runs (432 to 433 atoms): 240 to 489 s each on 60 vCPUs (Intel Xeon).", "r²SCAN band edges of a bulk crystal in our DFT code, 4 runs (2 to 8 atoms): 4 to 33 s each on 16 vCPUs (AMD EPYC).", "HSE06 band edges of a bulk crystal in our DFT code, 2 runs (2 to 8 atoms): 6 to 48 s each on 16 vCPUs (AMD EPYC)."]}